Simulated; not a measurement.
{"formula": "V3Cr2Mn", "space_group": "P4/mmm", "property": "magnetic moments under pressure", "method": {"name": "r²SCAN, from cells of slightly less and more volume with the shape and atoms relaxed, at 0 K", "program": "dft", "known_error": "In our tests of r²SCAN on three strongly magnetic metals, the net moment's fall with pressure was within 12% of the measured one in two of them, but three times too small in YFe₂, and in 29 crystals whose d ln m/d ln V was 1 or more, another meta-GGA found no magnetic order in half, and typically differed by a factor of two in the rest."}, "notes": ["r²SCAN can give V, Cr or Mn moments that are too large, or that the real metal lacks, and may then make it far too soft. In one test, on ten metals in which a third or more of the atoms were of those elements and had at least 1 μB, three bulk moduli were 24 to 43% below the measured ones, and the rest within 18%.", "The remaining notes are on the crystal's structure and ground state.", "r²SCAN puts the magnetic metals Cr, Fe and Co too low in energy beside many of their compounds, so one that has been made can seem unstable, most of all where that element is among its competing phases.", "r²SCAN can give a metal moments that are too large, or that the real one lacks, and can choose the wrong order."], "structure": {"cell": {"a": 2.944, "c": 8.814}, "sites": [["V", "1a", 0, 0, 0], ["V", "2g", 0, 0, 0.3325], ["Cr", "2h", 0.5, 0.5, 0.168], ["Mn", "1d", 0.5, 0.5, 0.5]], "relaxed_in": "r²SCAN", "starting_structure": "a calculated one from the Open Quantum Materials Database"}, "values": {"log_moment_slope_with_log_volume": 3.56, "hydrostatic_bulk_modulus_GPa": 116}, "ground_state": {"method": "r²SCAN", "program": "dft", "energy_above_hull_meV_per_atom": 15, "magnetic_order": "ferrimagnetic"}, "notes_on_the_results": {"notes": ["With 2% less and more volume (steps of 0.02 in ln V), and the shape and atoms relaxed, in the same magnetic order, the pressure changes by +2.46 and −2.19 GPa, which is a bulk modulus of 116 GPa. Each 1% of volume changes a by 0.35% and c by 0.30%.", "The integral of the spin density's size, which is 1.73 μB per atom, changes by −7.30% when squeezed and by +6.93% when stretched, so d ln m/d ln V is 3.56. The net moment changes by −0.027 and +0.029 μB per formula unit."]}, "run_times": {"this_property": ["r²SCAN relaxation in a fixed cell, 7 runs (6 atoms, 1,152 k-points, spin-polarised): from 7 s (1 step) to 18 s (3 steps) on 16 vCPUs (AMD EPYC), summing to 82 s."]}}